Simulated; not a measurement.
{"formula": "Nb4AlC3", "space_group": "P6_3/mmc", "property": "dilute substitutional solute", "of": {"solute": "Cu"}, "method": {"name": "r²SCAN supercell, relaxed in a fixed cell and corrected for its strain", "program": "dft", "known_error": "In pure non-magnetic metals, plain r²SCAN missed 22 measured heats of solution by 0.13 eV on average and up to 0.5, 32 changes of volume by 0.6 Å³ and up to 3.8, with transition metals' the worst, and 18 bindings with a vacancy by 0.07 eV and up to 0.2, and all three heats at saturation were 0.3 to 0.7 eV too high; no compound was checked."}, "notes": ["One atom of Cu took the place of one of Al or C or Nb in a supercell of 112 atoms that repeats every 8.3 Å, and the atoms were relaxed in the fixed cell. Each of five unlike sites was calculated.", "An element's sites are numbered in the order in which the structure lists them."], "values": {"replaces": "Al", "heat_of_solution_from_its_element_eV": 0.28, "chemical_potential_of_the_replaced_atom_for_that_heat_from_its_element_eV": -0.49, "heat_of_solution_at_saturation_eV": 0.8, "change_of_volume_Å3_per_solute_atom": -1.8}, "structure": {"cell": {"a": 3.142, "c": 24.278}, "sites": [["Nb", "4e", 0, 0, 0.157], ["Nb", "4f", "1/3", "2/3", 0.0551], ["Al", "2c", "1/3", "2/3", 0.25], ["C", "2a", 0, 0, 0], ["C", "4f", "1/3", "2/3", 0.6083]], "relaxed_in": "r²SCAN", "starting_structure": "a calculated one from the Materials Project"}, "ground_state": {"method": "r²SCAN", "program": "dft", "energy_above_hull_meV_per_atom": 12, "magnetic_order": "none"}, "notes_on_the_results": {"notes": ["Its heat of solution on Al is 0.28 eV, counted from fcc Cu (space group Fm-3m). That is for the growth of the host that favours the solute most, with a chemical potential, counted from the element at 0 K, of −0.49 eV for Al, in equilibrium with solid NbAl₃ from the Materials Project, solid Nb₃Al₂C from the Materials Project and solid Nb₆C₅ (structure by analogy). The heat would be 1.94 eV on C1, 2.57 eV on Nb1, 2.61 eV on C2 and 3.71 eV on Nb2, in the growth that favours each. At saturation the heat on Al is 0.80 eV, with chemical potentials, counted from the elements at 0 K, of −0.52 eV for Cu and −0.49 eV for Al, in equilibrium with solid NbAl₃ from the Materials Project, solid Nb₃Al₂C from the Materials Project, solid Nb₆C₅ (structure by analogy) and solid Nb₂CuAl₃ from OQMD. That heat depends on how stable solid Nb₆C₅ and solid Nb₂CuAl₃ really are, for which only a predicted structure was used. The higher the heat at saturation, the less dissolves.", "With the Cu on Al, relaxing moves the nearest atoms: 6 Nb by under 0.01 Å; 6 Al by 0.08 Å inwards. The Cu stays on the site, and as nearest neighbours has 6 Nb at 2.89 Å and 6 Al at 3.07 Å. By the cell's stress and the host's bulk modulus, each atom of Cu would shrink the crystal by 1.8 Å³, or 14% of a mean atom's volume. The Cu has next to no moment.", "On C1 the Cu would change the volume by +6.9 Å³, and has 6 Nb at 2.40 Å. On Nb1 it would change the volume by −2.6 Å³, and has 3 C at 2.28 Å and 3 Al at 2.70 Å. On C2 it would change the volume by +7.4 Å³, and has 6 Nb at 2.35 to 2.41 Å. On Nb2 it would change the volume by −2.9 Å³, and has 6 C at 2.11 to 2.47 Å.", "No site between the atoms was calculated. Each cell was relaxed again after the Cu had been pushed 0.3 Å off its place, so that no symmetry could hold it. That gained no more than 0.02 eV. A lower form may still have been missed. Zero-point motion and the entropy of vibrations are left out."]}, "run_times": {"this_property": ["Choice of a supercell, 2 runs: 1 to 2 s each on 16 vCPUs (AMD EPYC).", "r²SCAN single point (16 atoms, 1,029 k-points): 64 s on 16 vCPUs (AMD EPYC).", "r²SCAN single point, 12 runs: from 63 s (16 atoms, 1,029 k-points) to 3.4 min (112 atoms, 147 k-points) on 16 vCPUs, summing to 25 min.", "r²SCAN relaxation in a fixed cell, 15 runs (112 atoms, 32 k-points): from 43 s (4 steps) to 5.8 min (6 steps) on 16 vCPUs, summing to 35 min.", "Together these used 16 vCPU-hours.", "Its runs, timed or not, include those on the perfect crystal, but not any shared ones behind its elements' energies and its competing phases."]}}